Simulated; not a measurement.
{"formula": "SrLuCuS3", "space_group": "Cmcm", "property": "point defect", "of": {"defect": "S vacancy", "site": ["S", "8f", 0, 0.3653, 0.5648]}, "method": {"name": "r²SCAN supercell at one k-point, searched from several starting structures in PBEsol, corrected for its size, and set against HSE06's band edges", "program": "VASP 6.6.1, with our DFT code for the band edges and the permittivity, and pydefect 0.10.1 for the correction", "known_error": "Seven anion vacancies' levels were 0.6 eV from measured ones on average; formation energies were 0.5 eV off for Schottky and Frenkel pairs, nearly all in halides, and a like calculation of neutral oxygen vacancies was 0.8 eV off."}, "notes": ["The remaining notes are on the crystal's structure and ground state.", "r²SCAN puts Cu's and Ag's filled d levels too high, so such a compound's gap is typically 0.6 to 1.1 eV too narrow, and can close."], "caution": "Some of these results are doubtful; see the notes after them.", "values": {"host_band_gap_eV": 2.27, "stable_charges": [2, 1, 0], "further_charges_may_be_stable": true, "transition_levels": [{"charges": "+2/+1", "above_valence_band_eV": 1.1, "below_conduction_band_eV": 1.17}, {"charges": "+1/0", "above_valence_band_eV": 1.36, "below_conduction_band_eV": 0.9}], "formation_energy_with_fermi_level_at_valence_band_top_eV": {"+2": 0.42, "+1": 1.52, "0": 2.88}, "formation_energy_with_fermi_level_in_mid_gap_eV": 2.66, "growth_for_these_energies": {"favours_the_defect": "most", "chemical_potentials_from_elements_at_0_K_eV": {"S": -1.23}, "in_equilibrium_with": ["elemental Cu", "solid SrS from the Materials Project", "solid SrLu₂S₄ from the Materials Project"]}, "opposite_growth": {"chemical_potentials_from_elements_at_0_K_eV": {"S": 0.0}, "in_equilibrium_with": ["elemental S"], "adds_to_formation_energy_eV": 1.23}, "unpaired_electrons": {"+2": 0, "+1": 1, "0": 0}, "capture_of_a_carrier": {"charge_before": 2, "captures": "electron", "zero_phonon_line_eV": 1.17, "relaxation_energy_eV": 0.68, "mean_phonon_energy_meV": 18, "huang_rhys_factor": 38.1, "classical_barrier_to_nonradiative_capture_eV": 0.09, "emission_peak_if_radiative_eV": 0.48, "emission_width_at_300_K_eV": 0.45}}, "structure": {"cell": {"a": 3.889, "b": 12.977, "c": 10.01}, "sites": [["Sr", "4c", 0, 0.2518, 0.25], ["Lu", "4a", 0, 0, 0], ["Cu", "4c", 0, 0.5283, 0.25], ["S", "4c", 0, 0.9256, 0.25], ["S", "8f", 0, 0.3653, 0.5648]], "relaxed_in": "r²SCAN", "starting_structure": "a measured one from the Crystallography Open Database"}, "ground_state": {"method": "r²SCAN", "program": "our DFT code", "energy_above_hull_meV_per_atom": 0, "magnetic_order": "none"}, "notes_on_the_results": {"notes": ["Charges from +2 to 0 were calculated, in a supercell of 60 atoms whose images lie 10.0 Å apart. There, at one mean-value k-point, away from Γ, VASP relaxed seven defect structures with PBEsol, and then, with r²SCAN, the best at each charge that the defect held. A relaxation stops, often at its first step in the second functional, once it is predicted to gain under 4 meV more in the first or 8 meV in the second, and that gain is counted. One that runs out of steps may have up to 50 meV left. The size correction (after Kumagai and Oba) uses a static permittivity of 11.7 to 17.7 by axis. Of two sites it is on the one that is lowest at a charge of +2, by 0.53 eV in PBEsol. Its other charges were started only there, and on another site its levels may differ.", "Aligned by the mean electrostatic potential, HSE06's valence-band top lies 0.62 eV below r²SCAN's, and its conduction-band bottom 0.09 eV above r²SCAN's, whose gap is 1.56 eV with the supercell's settings. Unless it is said below, a deep level stays put while those edges move, so its depth changes by that edge's shift.", "At a charge of +2, its nearest Cu (at first 2.31 Å away) moves about 0.45 Å outwards, and its 2 nearest Lu (at first 2.69 Å away) move about 0.25 Å outwards. At a charge of +1, with one unpaired electron and 51% of the atoms' spin on one Cu and two Lu, its nearest Cu (at first 2.31 Å away) moves about 0.05 Å inwards, and its 2 nearest Lu (at first 2.69 Å away) move about 0.1 Å outwards. At a charge of 0, its nearest Cu (at first 2.31 Å away) moves about 0.5 Å inwards, and its 2 nearest Lu (at first 2.69 Å away) move by under 0.05 Å on average.", "At a charge of +2 the defect can capture an electron from the conduction-band bottom, which frees 1.17 eV. The atoms then move, by 5.7 amu^½ Å in mass-weighted distance, and give 0.68 eV to phonons, so the emission peaks at 0.48 eV. Of that relaxation, 0.17 eV is the correction for the cell's size, mostly for the ions' polarisation beyond it. The motion and its forces are only those within the cell. By the forces that set off that motion, the phonons' mean energy is 18 meV, and so the Huang–Rhys factor is 38. That makes the band 0.26 eV wide at half its height in the cold, and 0.45 eV at 300 K. The two states' parabolas cross 0.09 eV up, which is the classical barrier to capture without light. Any error in HSE06's gap passes into these energies. Stiff modes rule the phonons' mean energy, so the Huang–Rhys factor is a lower bound. In our tests in GaN, this method's emission peaks were 0.15 to 0.9 eV too low.", "No run was made at a negative charge, since the search stops where PBEsol shows no level of the defect's own for more electrons, so such a state isn't ruled out.", "The remaining notes are on the crystal's structure and ground state.", "An estimate puts this formula's other structure higher. It rests on a stored DFT result in our DFT code's r²SCAN+rVV10, shifted by a fit to the scale of our DFT code's r²SCAN. Only the shift depends on a structure that a learned potential relaxed."]}, "run_times": {"this_property": ["Our DFT code, r²SCAN single point (12 atoms, 48 k-points): 11 s on 4 vCPUs (Intel Xeon).", "Our DFT code, HSE06 single point (12 atoms, 48 k-points): 44 s on 16 vCPUs (AMD EPYC).", "Our DFT code, r²SCAN single point with band energies (12 atoms, 96 k-points, bands at 4 k-points): 18 s on 4 vCPUs (Intel Xeon).", "Our DFT code, r²SCAN DFPT Γ-point phonons, permittivity and Born charges with their ground state (12 atoms, 81 k-points, further k-points of its own for the field's response): 51 s on 16 vCPUs (AMD EPYC).", "pydefect, finite-size charge corrections, 9 runs: 2 to 4 s each on 4 vCPUs (AMD EPYC), summing to 25 s.", "Its runs, timed or not, include those on the perfect crystal, and any on an element, but not those behind its hull of competing phases."]}}